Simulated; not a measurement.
{"material": "amorphous Si₆₂H₂₂B₁₆ at 1.981 g/cm³", "nominal_atomic_percent": {"B": 16.0, "H": 22.0, "Si": 62.0}, "how_its_cells_were_made": "Learned potentials (NEPs) cooled 6 melts of about 118 atoms (starting temperature 2400 to 2500 K) at 5.4 to 85 K/ps, at the stated density. Of several coolings of each, the amorphous one of lowest energy was annealed by the learned potential PET-MAD. The amorphous ones were 6 from NEP89. VASP, in r²SCAN+rVV10 without spin, then relaxed each glass's atoms at 0 K. Springs hindered gas molecules from forming while it was hot. The density is an input. So fast a quench leaves far more dangling bonds than a real film has, and the composition may really crystallise or unmix.", "cell": "Number 1 of 6. One cell's values scatter about the glass's.", "atoms_in_the_cell": {"B": 19, "H": 27, "Si": 75}, "structure": {"method": "A learned potential's quench, last relaxed in r²SCAN+rVV10 by our DFT code.", "cubic_cell_side_angstrom": 12.516, "positions_angstrom": {"B": [[8.8, 1.16, 3.5], [2.73, 4.16, 11.96], [9.58, 2.08, 4.87], [7.84, 2.07, 4.6], [2.87, 5.13, 8.13], [10.41, 3.12, 2.22], [12.1, 4.78, 6.61], [6.36, 7.67, 6.65], [0.48, 7.94, 5.27], [7.08, 3.81, 4.69], [6.68, 3.65, 1.7], [10.47, 1.82, 3.42], [9.42, 1.74, 2.04], [10.23, 3.55, 3.98], [8.71, 3.52, 4.7], [0.39, 9.26, 8.9], [5.39, 4.73, 1.55], [0.24, 10.57, 9.88], [0.49, 1.29, 5.42]], "H": [[1.75, 8.93, 1.42], [10.01, 1.64, 5.91], [4.06, 9.72, 9.94], [7.26, 1.43, 5.45], [4.15, 9.2, 3.51], [0.54, 7.64, 11.44], [0.49, 8.13, 9.31], [6.46, 2.56, 2.16], [0.6, 5.44, 6.6], [6.47, 9.46, 4.15], [5.33, 7.63, 7.29], [1.62, 6.0, 2.7], [5.6, 5.3, 7.31], [0.85, 9.43, 7.79], [6.29, 7.24, 5.52], [3.87, 7.18, 1.15], [2.12, 6.06, 8.0], [3.85, 7.37, 4.35], [2.69, 5.27, 12.43], [3.14, 5.11, 3.88], [3.46, 9.08, 7.94], [1.18, 7.66, 6.21], [3.14, 4.2, 10.74], [8.72, 12.47, 3.63], [0.91, 7.63, 4.19], [0.18, 2.47, 5.06], [4.3, 4.42, 2.03]], "Si": [[8.75, 0.16, 9.46], [4.29, 4.97, 6.64], [0.64, 3.72, 11.67], [11.49, 4.91, 4.63], [7.04, 10.45, 1.39], [8.7, 3.86, 1.23], [8.51, 7.56, 12.13], [10.17, 7.36, 7.64], [1.32, 10.36, 1.25], [5.2, 6.89, 10.9], [0.2, 5.54, 2.67], [6.87, 8.13, 1.24], [0.27, 9.96, 5.19], [11.14, 7.2, 5.49], [10.95, 10.89, 6.35], [3.5, 10.51, 7.54], [9.3, 3.76, 11.44], [9.35, 3.65, 8.15], [2.33, 10.99, 5.55], [12.36, 10.83, 3.08], [3.79, 10.64, 3.69], [0.12, 2.85, 6.79], [2.45, 0.84, 5.65], [11.65, 7.25, 11.78], [4.21, 1.5, 4.23], [9.3, 10.37, 9.79], [5.62, 11.25, 6.88], [8.82, 10.19, 5.48], [5.87, 2.06, 11.43], [5.07, 0.0, 10.55], [12.42, 10.73, 11.88], [12.03, 0.49, 12.49], [11.05, 5.28, 8.32], [4.07, 5.16, 9.73], [7.97, 4.45, 6.49], [0.86, 1.56, 1.8], [12.25, 3.59, 1.4], [6.25, 5.26, 3.49], [12.15, 0.68, 3.6], [3.42, 1.44, 7.75], [7.88, 6.67, 7.48], [3.41, 11.53, 1.48], [7.25, 9.31, 9.34], [7.16, 10.76, 3.79], [5.24, 9.26, 10.72], [12.34, 1.72, 10.48], [6.53, 0.1, 8.57], [7.89, 4.59, 9.75], [9.43, 8.28, 4.24], [7.1, 9.48, 6.97], [2.12, 3.31, 8.02], [10.61, 9.32, 2.49], [5.67, 2.12, 7.8], [10.92, 9.57, 8.3], [7.81, 7.02, 3.05], [5.42, 3.08, 5.67], [10.56, 1.66, 8.78], [3.07, 12.17, 9.18], [9.32, 10.64, 0.96], [11.38, 5.05, 10.72], [10.24, 9.36, 11.68], [4.31, 3.1, 0.47], [5.16, 6.56, 0.7], [5.21, 10.97, 12.42], [8.36, 1.5, 11.38], [5.42, 12.02, 4.64], [11.34, 7.15, 1.58], [5.8, 3.57, 9.63], [9.71, 0.49, 0.55], [7.45, 6.97, 10.06], [4.19, 5.94, 4.53], [11.98, 0.44, 7.15], [3.29, 1.42, 1.92], [9.23, 6.14, 1.39], [0.7, 12.42, 9.21]]}}, "density": {"method": "It's an input.", "g_per_cm3": 1.98}, "pressure": {"method": "The static pressure at that density, in r²SCAN+rVV10 by our DFT code.", "known_error": "It was within 1.5 GPa of VASP's in 19 films. It depends on the quench, and isn't a prediction of a deposited film's stress.", "gpa": -2.3}, "thermal_conductivity": {"method": "Calculated by the harmonic theory of Allen and Feldman, in r²SCAN+rVV10 without spin, by our plane-wave PAW DFT code. That relaxed the cell's atoms again at its volume, to 0.003 eV/Å, and found its force constants by perturbation theory, at 500 eV and the k-point (¼, ¼, ¼). They were interpolated to 4×4×4 wavevectors. The long-ranged forces of the Born charges are left out in this cell, where the filled and empty levels at that k-point, which may be a defect's, lie within 0.5 eV, and the levels there are smeared by 0.05 eV. A mode's diffusivity sums its couplings to the others by the heat flux, and we gave that sum's delta function a Gaussian's standard deviation of 1.1 meV, which is four spacings of the lower half of the modes. The modes have Bose–Einstein statistics, and the structure is frozen at every temperature. Anharmonicity, the long free paths of sound waves, any electrons' heat and a film's interfaces are left out.", "known_error": "It failed its check, and can read far too low. For 17 films of silicon nitride, silicon and carbon at room temperature, it gave a median 0.7 of the measured value, and 0.4 to 1.0 for eight in ten. It told them apart no better than one constant does. Hydrogenated silicon came out at a third of the measured value, and a bulk diamond-like carbon at under a tenth. Three carbon films read 0.8 to 1.5 at room temperature, and 0.4 to 0.9 at 100 K.", "at_300_k_w_per_m_k": 0.562, "along_x_y_and_z_at_300_k_w_per_m_k": [0.52, 0.533, 0.634], "by_temperature_w_per_m_k": {"100 K": 0.355, "150 K": 0.455, "200 K": 0.51, "250 K": 0.542, "300 K": 0.562, "400 K": 0.585, "500 K": 0.596, "600 K": 0.602}}, "run_times": ["r²SCAN+rVV10 relaxation, perturbation theory and Allen–Feldman sums in our DFT code (121 atoms): 2,082 s on 16 vCPUs (AMD EPYC)."]}